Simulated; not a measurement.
{"formula": "La3Pd12Ga", "space_group": "P4/mmm", "property": "plasma frequency and Fermi velocity", "method": {"name": "r²SCAN", "program": "The DFT code and BoltzTraP2 26.3.1", "known_error": "In our tests on 28 metals, its plasma frequencies missed the measured ones by 13% in the median and were mostly too high, most of all in the magnets Fe and FeSn, at 1.7 and 2.6 times the measured."}, "notes": ["BoltzTraP2 interpolated the bands from 507 irreducible k-points. The sums over the Fermi surface are at 300 K, without spin–orbit coupling. The plasma frequency is Drude's, unscreened. All electrons are taken to have one mean free path λ, which isn't calculated. Correlations that make electrons heavier are left out."], "values": {"plasma_frequency_eV": 3.17, "rms_fermi_velocity_1e5_m_per_s": 4.62, "resistivity_times_mean_free_path_1e-16_ohm_m2": 25.0, "lowest_plasma_frequency_eV": 2.51, "highest_plasma_frequency_eV": 3.45, "resistivity_times_mean_free_path_along_best_axis_1e-16_ohm_m2": 20.8, "resistivity_times_mean_free_path_along_worst_axis_1e-16_ohm_m2": 41.8}, "structure": {"cell": {"a": 4.183, "c": 16.107}, "sites": [["La", "1a", 0, 0, 0], ["La", "2g", 0, 0, 0.2629], ["Pd", "1c", 0.5, 0.5, 0], ["Pd", "1d", 0.5, 0.5, 0.5], ["Pd", "2h", 0.5, 0.5, 0.2624], ["Pd", "4i", 0, 0.5, 0.1306], ["Pd", "4i", 0, 0.5, 0.3942], ["Ga", "1b", 0, 0, 0.5]], "relaxed_in": "r²SCAN", "starting_structure": "a calculated one from the Alexandria database"}, "ground_state": {"method": "r²SCAN", "program": "dft", "energy_above_hull_meV_per_atom": 34, "magnetic_order": "none"}, "notes_on_the_results": {"notes": ["The plasma frequency is 3.45 eV in the ab plane and 2.51 along c, with a root mean square of 3.17. On their own k-mesh, these sums have 0.32 states per eV and atom at the Fermi level.", "The resistivity times λ is 20.8 × 10⁻¹⁶ Ω m² in the ab plane and 41.8 along c, with a harmonic mean of 25.0."]}, "run_times": {"this_property": ["r²SCAN single point with band energies, 7 runs (16 atoms, 196 k-points): from 27 s (bands at 40 k-points) to 87 s (bands at 320 k-points) on 16 vCPUs (Intel Xeon), summing to 6.2 min.", "BoltzTraP2, band interpolation and Boltzmann transport, 4 runs (16 atoms, 8 bands): from 6 s (198 irreducible k-points) to 7 s (507 irreducible k-points) on 4 vCPUs (AMD EPYC), summing to 27 s.", "Together these used 1.7 vCPU-hours."]}}